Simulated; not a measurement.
{"layers_of": "tmeda", "formula": "C6H16N2", "series": "Only the coverage changes.", "abbreviations": {"tmeda": "tetramethylethylenediamine, C6H16N2"}, "face": "CoAl(110)", "about": "Part of a network of reactions for the thermal atomic layer deposition of CoAl on itself. The slab was cut from the crystal at rev-vdW-DF2's lattice (a = 2.839 Å), and is 6.2 Å thick, with its lowest 50% of atoms held and Al and Co outermost. It's the face that NiAl and RhAl have lowest in rev-vdW-DF2, and its surface energy is 5% above that of CoAl's own lowest, (210), at the middle of the film's range of chemical potentials. In rev-vdW-DF2's tests of this slab with Cl, CO and an adatom, a finer k-mesh than the energies' moved an energy of adsorption by up to 0.02 eV (0.8%), a wider cell (where the site was the same) by 0.006 eV (0.3%), and more held layers by 0.04 eV (1.9%), where the percentages are of those energies' mean size. The clean slab has no moment in rev-vdW-DF2, but r²SCAN+rVV10 has a magnetic state that is 41 meV an atom lower, which isn't used.", "method": "Plane-wave PAW DFT in our DFT code. rev-vdW-DF2 made the structures and vibrations, from starts that learned potentials proposed, and r²SCAN+rVV10, optB88-vdW and RPBE are single points on those structures. optB88-vdW is close kin to rev-vdW-DF2, so their agreement shows little. RPBE has no dispersion, so it binds large fragments too weakly, to the slab and to each other. A star marks what is adsorbed. Energies are electronic, with no zero-point energy unless they say so. PET-MAD ran with D3 dispersion. The slab is Al56Co56, with its lowest 56 atoms held, in a cell of 1.60 nm² by 25 Å, with a dipole correction. Its k-mesh is 2×2 shifted for structures and 2×2 shifted for energies, which are extrapolated from a Gaussian smearing of 0.2 eV. Each energy had a search for lower electronic states. rev-vdW-DF2's also tested for a magnet, and the other methods have spin only where it found one. Each layer is the lowest that was found with every copy whole and touching the slab, and with no atom of the slab over about 1.8 Å from its site. It has to repeat with the cell, so an order that doesn't fit is missed. Copies may not come within bonding distance, of about 1.25 single bonds, except by metal, Si or B atoms, or as bare P. Nothing here tests a layer against breaking up, or against a compound of the film. The cell holds only a few copies, and some counts can't pack evenly in it. So where the binding jumps, and by how much, depends on the cell as well as on the ligand. ", "known_errors": ["Against 9 binding energies of H, O and small molecules on Ru, Rh and Ir, derived from measurements, the mean absolute error was 0.33 eV (29% of the mean size) in rev-vdW-DF2, 0.49 (43%) in r²SCAN+rVV10, 0.33 (29%) in optB88-vdW and 0.29 (25%) in RPBE. In rev-vdW-DF2, all of them were too strong. RPBE's error is mostly that of NH₃ and two alkanes, which it binds too weakly or not at all. In rev-vdW-DF2, 7 differences between them of over 0.2 eV (0.61 on average) were 25% off, and 100% had the right sign. So rev-vdW-DF2 missed our pass mark (0.2 eV and 25%, with differences under 50% off and 85% right in sign). Trends between faces are barely tested. No measured case had a halogen, a precursor or a large ligand, or was on Mo or a compound.", "Against the 7 densest layers seen in vacuum on Ru and Rh, the mean absolute error was 0.10 of a layer (17% of the mean size) in rev-vdW-DF2, 0.14 (23%) in r²SCAN+rVV10, 0.10 (17%) in optB88-vdW and 0.08 (14%) in RPBE. Ours end where one more molecule binds by under 30 kT, partly at assumed temperatures, and Cl's and Br's were 56% and 31% too dense in rev-vdW-DF2, though slow sticking may limit the measured ones. Against 2 measured falls of binding with coverage on Ru, the mean absolute error was 0.18 eV (41% of the mean size) in rev-vdW-DF2, 0.15 (34%) in r²SCAN+rVV10, 0.18 (40%) in optB88-vdW and 0.07 (16%) in RPBE. So rev-vdW-DF2 met our pass mark (20% in the layers, and 0.2 eV and 50% in the falls). No measured case was of a large ligand, or on Mo or a compound.", "For 42 random fragments and faces, a search twice as long from another seed differed by 0.010 eV a copy on average over 216 counts (4% of their mean change with coverage), and 0.24 at worst, where no atom of the slab had moved by over 0.8 Å. Where one had, it was 0.037 eV a copy on average over 69 counts (11% of their mean change with coverage), and 0.23 at worst.", "In 54 random cases with no spin in the narrower cells, VASP's r²SCAN+rVV10 gave the changes in a copy's mean energy with coverage within 0.011 eV of this program's on average (2.4% of their mean size), and 0.05 eV at worst."], "search": "At each count the learned potential PET-MAD began 64 to 96 relaxations, of ordered and random arrangements and of changes to the lowest. Another learned potential also ranked the lowest, with short anneals. DFT relaxed up to 5 of each count, and a lower one may exist.", "reaction": "tmeda(g) → tmeda*", "how_to_read": "A further copy's energy is the mean for those added since the row before. Structures have z from the clean slab's highest atom, and leave out H. Distances between copies leave out H.", "clean_face_in_rev-vdW-DF2": {"sides_Å": [[13.91, 0.0], [-4.64, 11.47]], "repeats_of_its_smallest_cell": 14, "work_function_eV": 5.01, "highest_atoms_Å": "Al 6.95 9.83 -2.12; Al 9.27 6.56 -2.12; Al 11.59 3.28 -2.12; Al 4.64 8.19 -2.12; Al 6.95 4.92 -2.12; Al 9.27 1.64 -2.12; Al 0.00 9.83 -2.12; Al 2.32 6.56 -2.12; Al 4.64 3.28 -2.12; Al 2.32 11.47 -2.12; Al -2.32 8.19 -2.12; Al 0.00 4.92 -2.12; Al 2.32 1.64 -2.12; Al 9.27 11.47 -2.12; Co 6.95 7.38 -2.14; Co 9.27 4.10 -2.14; Co 11.59 0.82 -2.14; Co 4.64 5.74 -2.14; Co 6.95 2.46 -2.14; Co 4.64 10.65 -2.14; Co 0.00 7.37 -2.14; Co 2.32 4.10 -2.14; Co 4.64 0.82 -2.14; Co 2.32 9.01 -2.14; Co 11.59 5.74 -2.14; Co 0.00 2.46 -2.14; Co -2.32 10.65 -2.14; Co 9.27 9.01 -2.14; Al 8.11 8.19 0.00; Al 10.43 4.92 0.00; Al 12.75 1.64 0.00; Al 5.79 6.56 0.00; Al 8.11 3.28 0.00; Al 10.43 0.00 0.00; Al 1.16 8.19 0.00; Al 3.48 4.92 0.00; Al 5.79 1.64 0.00; Al 3.48 9.83 0.00; Al -1.16 6.56 0.00; Al 1.16 3.28 0.00; Al 3.48 0.00 0.00; Al -3.48 9.83 0.00; Co 5.79 9.01 -0.19; Co 8.11 5.74 -0.19; Co 10.43 2.46 -0.19; Co 3.48 7.37 -0.19; Co 5.79 4.10 -0.19; Co 8.11 0.82 -0.19; Co -1.16 9.01 -0.19; Co 1.16 5.74 -0.19; Co 3.48 2.46 -0.19; Co 1.16 10.65 -0.19; Co 10.43 7.38 -0.19; Co -1.16 4.10 -0.19; Co 1.16 0.82 -0.19; Co 8.11 10.65 -0.19"}, "layers": [{"copies": 1, "per_nm²": 0.6, "each_further_copy_eV": {"rev-vdW-DF2": -1.45, "r²SCAN+rVV10": -1.51, "optB88-vdW": -1.56, "RPBE": 0.17, "range": "1.73 eV, 148% of their mean size (0.11 eV without RPBE)", "signs": "differ, but only by RPBE's"}, "in_rev-vdW-DF2": {"copies_by_their_bonds": {"N to 1 Al (×2)": 1}, "bonds_to_the_slab_Å": {"N–Al": "2.31"}, "mean_bader_charge_e": -0.18, "work_function_eV": 3.77, "largest_move_of_a_slab_atom_Å": 0.26, "structure_Å": "C 14.19 1.65 3.00; N 12.78 1.81 2.56; C 11.98 0.75 3.21; C 12.34 3.19 2.91; C 10.83 3.37 2.91; N 10.39 4.75 2.56; C 8.99 4.90 3.00; C 11.19 5.80 3.21"}}, {"copies": 2, "per_nm²": 1.3, "each_further_copy_eV": {"rev-vdW-DF2": -1.18, "r²SCAN+rVV10": -1.2, "optB88-vdW": -1.35, "RPBE": 0.58, "range": "1.93 eV, 179% of their mean size (0.17 eV without RPBE)", "signs": "differ, but only by RPBE's"}, "mean_of_all_copies_eV": {"rev-vdW-DF2": -1.32, "r²SCAN+rVV10": -1.36, "optB88-vdW": -1.45, "RPBE": 0.37}, "in_rev-vdW-DF2": {"copies_by_their_bonds": {"N to 1 Al (×2)": 2}, "bonds_to_the_slab_Å": {"N–Al": "2.38 to 2.39"}, "to_the_nearest_other_copy_Å": "4.09", "mean_bader_charge_e": -0.21, "work_function_eV": 3.09, "largest_move_of_a_slab_atom_Å": 0.23, "structure_Å": "C -4.80 9.99 3.06; N -3.43 9.73 2.61; C -2.54 10.74 3.22; C -3.07 8.33 2.95; C -1.57 8.06 2.95; N -1.21 6.66 2.61; C 0.17 6.40 3.06; C -2.09 5.65 3.22; C 2.14 9.99 3.05; N 3.52 9.73 2.61; C 4.40 10.74 3.22; C 3.88 8.33 2.95; C 5.39 8.06 2.94; N 5.75 6.66 2.61; C 7.13 6.41 3.05; C 4.87 5.65 3.22"}}, {"copies": 3, "per_nm²": 1.9, "each_further_copy_eV": {"rev-vdW-DF2": -0.56, "r²SCAN+rVV10": -0.73, "optB88-vdW": -0.79, "RPBE": 0.61, "range": "1.40 eV, 208% of their mean size (0.23 eV without RPBE)", "signs": "differ, but only by RPBE's"}, "mean_of_all_copies_eV": {"rev-vdW-DF2": -1.06, "r²SCAN+rVV10": -1.15, "optB88-vdW": -1.23, "RPBE": 0.45}, "in_rev-vdW-DF2": {"copies_by_their_bonds": {"N to 1 Al": 2, "no bond to the slab": 1}, "bonds_to_the_slab_Å": {"N–Al": "2.33 to 2.36"}, "to_the_nearest_other_copy_Å": "3.44 to 3.56", "mean_bader_charge_e": -0.12, "work_function_eV": 3.23, "largest_move_of_a_slab_atom_Å": 0.33, "structure_Å": "C 1.22 0.88 3.71; N 1.11 2.33 3.71; C 0.55 2.81 4.96; C 2.40 2.92 3.40; C 2.33 4.44 3.31; N 3.49 5.08 2.65; C 3.42 6.52 2.96; C 4.77 4.54 3.14; C 11.16 3.68 2.82; N 10.42 2.47 2.39; C 11.17 1.32 2.95; C 9.09 2.54 3.05; C 8.26 1.26 3.01; N 6.88 1.47 3.45; C 6.16 0.21 3.43; C 6.78 2.09 4.76; C 10.98 8.35 5.45; N 11.08 8.56 4.01; C 12.46 8.76 3.61; C 10.48 7.48 3.23; C 8.97 7.29 3.36; N 8.11 8.29 2.67; C 6.72 8.02 3.07; C 8.44 9.67 3.05"}}, {"copies": 4, "per_nm²": 2.5, "each_further_copy_eV": {"rev-vdW-DF2": -0.01, "r²SCAN+rVV10": -0.14, "optB88-vdW": -0.3, "RPBE": 1.58, "range": "1.88 eV, 370% of their mean size (0.29 eV without RPBE)", "signs": "differ, but only by RPBE's"}, "mean_of_all_copies_eV": {"rev-vdW-DF2": -0.8, "r²SCAN+rVV10": -0.9, "optB88-vdW": -1.0, "RPBE": 0.73}, "in_rev-vdW-DF2": {"copies_by_their_bonds": {"N to 1 Al": 2, "no bond to the slab": 2}, "bonds_to_the_slab_Å": {"N–Al": "2.34"}, "to_the_nearest_other_copy_Å": "3.55", "mean_bader_charge_e": -0.09, "work_function_eV": 3.07, "largest_move_of_a_slab_atom_Å": 0.34, "structure_Å": "C -0.30 11.63 5.52; N -1.65 11.78 4.99; C -2.08 13.17 4.95; C -1.80 11.11 3.70; C -3.29 11.00 3.35; N -3.76 9.76 2.66; C -3.13 8.53 3.17; C -5.21 9.69 2.93; C 6.65 11.65 5.52; N 5.31 11.80 4.99; C 4.88 13.19 4.93; C 5.16 11.12 3.70; C 3.67 11.01 3.35; N 3.20 9.77 2.66; C 3.83 8.55 3.17; C 1.75 9.69 2.93; C 1.97 5.99 4.98; N 0.80 6.58 4.34; C -0.30 6.73 5.27; C 0.45 5.96 3.06; C 0.13 4.46 3.13; N -1.10 3.98 2.43; C -1.24 2.57 2.83; C -2.27 4.69 2.99; C 8.92 5.96 4.95; N 7.76 6.57 4.33; C 6.66 6.74 5.26; C 7.38 5.95 3.06; C 7.05 4.45 3.13; N 5.82 3.98 2.43; C 5.67 2.57 2.83; C 4.65 4.69 2.98"}}], "denser_layers": "With 5 copies PET-MAD's relaxations left no such layer: a copy rose out of contact with the slab (25 starts); two copies came within bonding distance (7 starts). DFT didn't try that count. So the last row is where the search ended, and a real layer may saturate before or after it.", "lower_structures": ["In rev-vdW-DF2, with 4 in the cell, a start in which a copy rose out of contact with the slab ended 0.59 eV a cell lower, so that layer is at best metastable."], "whether_the_methods_agree_on_further_copies": {"margin_eV": 0.05, "on_each_member's_sign": {"agree": 0, "disagree": 4}, "on_each_pair's_order": {"agree": 5, "disagree": 0, "too_close_to_tell": 1}}, "run_times": ["a search for a fragment's layers with the learned potential PET-MAD (256 atoms): 4,441 s on 16 vCPUs (AMD EPYC).", "anneals by molecular dynamics, and relaxations with a learned potential, and not DFT, 4 runs (136 to 208 atoms): 53 to 130 s each on one shared H100.", "relaxations with a learned potential, and not DFT, 4 runs (136 to 208 atoms): 2 to 3 s each on one shared H100.", "rev-vdW-DF2 relaxation of a slab in our DFT code, 19 runs (112 to 208 atoms): 90 to 1,089 s each on 16 vCPUs (AMD EPYC, Intel Xeon).", "rev-vdW-DF2 single point on a slab in our DFT code, with a search for lower electronic states, 6 runs (112 to 208 atoms): 39 to 1,574 s each on 16 vCPUs (AMD EPYC).", "r²SCAN+rVV10 single point on a slab in our DFT code, with a search for lower electronic states, 5 runs (112 to 208 atoms): 133 to 229 s each on 16 vCPUs (AMD EPYC).", "optB88-vdW single point on a slab in our DFT code, with a search for lower electronic states, 5 runs (112 to 208 atoms): 50 to 64 s each on 16 vCPUs (AMD EPYC).", "RPBE single point on a slab in our DFT code, with a search for lower electronic states, 5 runs (112 to 208 atoms): 29 to 57 s each on 16 vCPUs (AMD EPYC)."]}